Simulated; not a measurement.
{"formula": "AuP", "space_group": "Imma", "property": "Seebeck coefficient against doping and temperature", "of": {"carriers": "holes"}, "method": {"name": "Boltzmann equation at a constant relaxation time, on r²SCAN's bands with spin–orbit coupling", "program": "The DFT code and BoltzTraP2 26.3.1", "known_error": "In our tests on 18 doped crystals with gaps under 1 eV in r²SCAN, it missed 76 measured coefficients by 24 μV/K in the median, and nine in ten by under 100."}, "notes": ["BoltzTraP2 interpolated the bands from 579 k-points that symmetry leaves distinct, and misses further points near the edges by about 1 meV.", "Each mass is that of one parabolic band with as many holes and the same conductivity or Seebeck coefficient. Those are of the holes alone, and count the undoped crystal's own among them.", "The values without an axis are for grains of all orientations side by side.", "While one sign of carrier conducts, the coefficient depends on how the relaxation time changes with energy, and not on its length. The second set of values has scattering in proportion to the density of states, which in doped crystals missed measurements by more, nearly always falling short, and sometimes had the wrong sign.", "The highest power factor is sought among the dopings of 10¹⁷ to 10²¹ per cm³ that give the coefficient the carriers' own sign, and leave the Fermi level within 0.5 eV of the gap.", "Doping only moves the Fermi level in the static crystal's bands, which is crude at 10²¹ per cm³. Phonon drag and polarons are left out, and whether the crystal can be so doped or so heated isn't calculated."], "caution": "Some of these results are doubtful; see the notes after them.", "values": {"net_doping_per_cm3": [1e+18, 1e+19, 1e+20, 1e+21], "seebeck_coefficient_microvolt_per_K": {"300 K": [663, 465, 268, 87], "600 K": [717, 530, 332, 138], "900 K": [18, 520, 365, 168]}, "seebeck_coefficient_with_scattering_by_density_of_states_microvolt_per_K": {"300 K": [636, 438, 245, 73], "600 K": [479, 508, 313, 123], "900 K": [-443, 57, 340, 153]}, "seebeck_coefficient_by_axis_microvolt_per_K": {"a": {"300 K": [660, 462, 264, 82], "600 K": [716, 524, 326, 131], "900 K": [178, 529, 357, 159]}, "b": {"300 K": [688, 490, 294, 106], "600 K": [717, 555, 357, 157], "900 K": [-275, 465, 385, 186]}, "c": {"300 K": [661, 463, 268, 94], "600 K": [725, 540, 342, 152], "900 K": [-21, 534, 385, 192]}}, "conductivity_over_relaxation_time_1e18_per_ohm_m_s": {"300 K": [0.044, 0.44, 4.3, 41], "600 K": [0.041, 0.41, 4.1, 39], "900 K": [0.14, 0.4, 3.8, 36]}, "conductivity_over_relaxation_time_by_axis_1e18_per_ohm_m_s": {"a": {"300 K": [0.1, 1.0, 10, 91], "600 K": [0.092, 0.91, 9.1, 84], "900 K": [0.24, 0.85, 8.2, 76]}, "b": {"300 K": [0.013, 0.13, 1.3, 16], "600 K": [0.016, 0.15, 1.5, 16], "900 K": [0.12, 0.18, 1.6, 16]}, "c": {"300 K": [0.017, 0.17, 1.7, 17], "600 K": [0.017, 0.17, 1.7, 17], "900 K": [0.067, 0.18, 1.7, 17]}}, "undoped_seebeck_coefficient_microvolt_per_K": {"600 K": -282, "900 K": -198}, "undoped_seebeck_coefficient_with_scattering_by_density_of_states_microvolt_per_K": {"600 K": -647, "900 K": -432}, "undoped_seebeck_coefficient_by_axis_microvolt_per_K": {"a": {"600 K": -85, "900 K": -59}, "b": {"600 K": -561, "900 K": -387}, "c": {"600 K": -326, "900 K": -236}}, "undoped_conductivity_over_relaxation_time_1e18_per_ohm_m_s": {"600 K": 0.0075, "900 K": 0.16}, "undoped_conductivity_over_relaxation_time_by_axis_1e18_per_ohm_m_s": {"a": {"600 K": 0.011, "900 K": 0.25}, "b": {"600 K": 0.0076, "900 K": 0.17}, "c": {"600 K": 0.0034, "900 K": 0.078}}, "undoped_carriers_of_each_sign_per_cm3": {"600 K": 4.7e+16, "900 K": 1.1e+18}, "fermi_level_below_the_valence_band_top_eV": {"300 K": [-0.14, -0.08, -0.01, 0.09], "600 K": [-0.32, -0.21, -0.08, 0.07], "900 K": [-0.49, -0.35, -0.17, 0.04]}, "conductivity_mass_in_electron_masses": {"300 K": [0.65, 0.65, 0.65, 0.68], "600 K": [0.69, 0.69, 0.69, 0.72], "900 K": [0.74, 0.74, 0.74, 0.78]}, "seebeck_mass_in_electron_masses": {"300 K": [3.7, 3.7, 3.7, 3.0], "600 K": [3.1, 3.1, 3.0, 2.7], "900 K": [2.7, 2.7, 2.6, 2.4]}, "highest_power_factor_over_relaxation_time_1e10_W_per_m_K2_s": {"300 K": 40, "600 K": 78, "900 K": 100}, "doping_at_that_power_factor_per_cm3": {"300 K": 4e+20, "600 K": 7e+20, "900 K": 9e+20}, "seebeck_coefficient_at_that_power_factor_microvolt_per_K": {"300 K": 160, "600 K": 172, "900 K": 178}, "gap_of_these_bands_eV": 0.79}, "structure": {"cell": {"a": 3.28, "b": 8.631, "c": 6.446}, "sites": [["Au", "4a", 0, 0, 0], ["P", "4e", 0, 0.25, 0.136]], "relaxed_in": "r²SCAN", "starting_structure": "a calculated one from the Alexandria database"}, "ground_state": {"method": "r²SCAN", "program": "dft", "energy_above_hull_meV_per_atom": 0, "magnetic_order": "none"}, "notes_on_the_results": {"notes": ["The undoped crystal's own electrons and holes change the coefficient by 10 μV/K or more up to 10¹⁸ per cm³ at 600 K and up to 10¹⁹ at 900 K, and the second set's often at heavier doping and lower temperature too. Those values hang on the gap, and on giving electrons and holes the same relaxation time. r²SCAN usually makes a gap too narrow. HSE06 gives these bands a gap of 1.19 eV.", "The bands have a gap of 0.79 eV, against a gap of 0.75 eV without spin–orbit coupling.", "Within 0.3 eV of their top, the valence bands have maxima at the zone-boundary point k = (0.5, 0, 0.5) (2 valleys) and at the zone-boundary point k = (0, 1, 0) (one valley, 0.05 eV lower). Here k is in the reciprocal axes of the conventional cell. Valleys with a barrier of under 15 meV between them count as one.", "The undoped values hang on the gap, and the coefficient above all on the assumption that electrons and holes have the same relaxation time. At 600 K they hold only for a perfect crystal, since a real one's defects can outnumber so few carriers. At 300 K the gap is too wide for the sums to give them.", "The remaining notes are on the crystal's structure and ground state.", "At its size, the gap in r²SCAN is typically 20 to 40% too narrow, by our tests, and can be under half the real one."]}, "run_times": {"this_property": ["r²SCAN+SOC single point with band energies, 3 runs (4 atoms, 288 k-points): from 8 s (bands at 78 k-points) to 12 s (bands at 257 k-points) on 16 vCPUs (AMD EPYC), summing to 31 s.", "r²SCAN+SOC single point with band energies (4 atoms, 288 k-points, bands at 30 k-points): 15 s on 4 vCPUs (Intel Xeon).", "BoltzTraP2, band interpolation and Boltzmann transport (4 atoms, 3 bands, 579 irreducible k-points): 29 s on 4 vCPUs (Intel Xeon).", "BoltzTraP2, band interpolation and search for valleys (4 atoms, 3 bands, 579 irreducible k-points): 27 s on 4 vCPUs (Intel Xeon).", "Together these used 13 vCPU-minutes."]}}